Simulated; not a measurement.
{"formula": "Er3Al2", "space_group": "P4_2/mnm", "property": "magnetic moments under pressure", "method": {"name": "r²SCAN, from cells of slightly less and more volume with the shape and atoms relaxed, at 0 K", "program": "our DFT code", "known_error": "In our tests of r²SCAN on three strongly magnetic metals, the net moment's fall with pressure was within 12% of the measured one in two of them, but three times too small in YFe₂, and in 29 crystals whose d ln m/d ln V was 1 or more, another meta-GGA found no magnetic order in half, and typically differed by a factor of two in the rest; none of those tests used our PAW files with 4f in the core."}, "notes": ["The remaining notes are on the crystal's structure and ground state.", "Er is calculated as trivalent, with its 4f electrons held in the core, so their moment and levels are left out. Its PAW file is pslibrary's, regenerated with an added f projector that was set by agreement with VASP."], "caution": "The crystal's structure or ground state is in some doubt; see the notes after the results.", "values": {"log_moment_slope_with_log_volume": 0.09, "hydrostatic_bulk_modulus_GPa": 65.8}, "structure": {"cell": {"a": 8.119, "c": 7.536}, "sites": [["Er", "4d", 0, 0.5, 0.25], ["Er", "4f", 0.1515, 0.1515, 0], ["Er", "4g", 0.2986, 0.7014, 0], ["Al", "8j", 0.381, 0.381, 0.1976]], "relaxed_in": "r²SCAN", "starting_structure": "a calculated one from the Materials Project"}, "ground_state": {"method": "r²SCAN", "program": "our DFT code", "energy_above_hull_meV_per_atom": 12, "magnetic_order_without_4f_moments": "antiferromagnetic"}, "notes_on_the_results": {"notes": ["With 2% less and more volume (steps of 0.02 in ln V), and the shape and atoms relaxed, in the same magnetic order, the pressure changes by +1.37 and −1.27 GPa, which is a bulk modulus of 65.8 GPa. Each 1% of volume changes a by 0.32% and c by 0.36%.", "The integral of the spin density's size, which is 0.20 μB per atom, changes by −0.29% when squeezed and by +0.06% when stretched, so d ln m/d ln V is 0.09.", "The remaining notes are on the crystal's structure and ground state.", "Learned potentials relaxed some other structures of this formula and put them higher, and DFT didn't calculate them, so one may still be lower.", "Only some starts reach its moments, and DFT often gives such a metal moments that the real one lacks, so this one's may not be real. In the real crystal, ordered 4f spins can induce such weak moments, and set their order."]}, "run_times": {"this_property": ["Our DFT code, r²SCAN relaxation in a fixed cell, 6 runs (20 atoms, 180 k-points, spin-polarised): from 2.4 min (1 step) to 5.6 min (4 steps) on 16 vCPUs (AMD EPYC), summing to 23 min."]}}